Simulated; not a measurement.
{"material": "amorphous Ni₆₃B₃₇", "family": "amorphous metals", "design": {"base": "Ni", "second": "B", "second_percent": 37, "third": null, "third_percent": 0, "fourth": null, "fourth_percent": 0}, "nominal_atomic_percent": {"B": 37.0, "Ni": 63.0}, "method": "The learned potential PET-MAD-S 1.6 cooled 6 melts of about 100 atoms (starting temperature 2200 to 2500 K) at 61 to 68 K/ps, with its pressure corrected to DFT's, to 45% of their starting temperature, and then to 300 K in a few ps. r²SCAN then relaxed each glass's atoms and volume at 0 K. So fast a quench leaves more disorder than a real glass has, and the composition may really crystallise or unmix. VASP then calculated the cells in r²SCAN at one k-point, without spin. A cell counts as relaxed if no force is over 0.15 eV/Å. For the moduli, our DFT code relaxed the atoms of each cell further, to a tolerance of 0.01 eV/Å, in r²SCAN at one k-point, at VASP's volume and with spin treated as in VASP. In the cells that gave moduli, no atom moved by more than 0.06 Å. Our DFT code then relaxed the atoms again under each of six strains, at ±1%. A cell gives no moduli if an atom then moves by over 0.15 Å. The cells that stay elastic may be stiffer than the others. A standard error from two or three cells can be far too small. One k-point is coarse for a metal, so a finer mesh could move the moduli either way. The moduli are Voigt's averages, an upper bound. Neighbours are counted within the mean of their solid-angle shells (but within 0.4 Å of the sum of their covalent radii for a pair of B or P with B, Si, P or Ge), and their means are over the atoms. The mean bond length averages each kind of bond's median. The formation energy is from the elements' crystals and molecules, whose runs had their own cutoff and k-meshes, with no correction.", "check_against_measurements": {"summary": "Against measurements on amorphous metals, this method's mean error, and its root-mean-square error in a change, were: density 3% high and 9% (31 cases); Young's modulus 9% low and 17% (58 cases, and 2 with no value). Over amorphous materials of all sorts, they were 1% high and 2% for 50 bond lengths, and 1% high and 13% for 53 coordination numbers. No formation energy or thermal conductivity was compared. Magnetisations were compared almost only for alloys rich in Fe, Co and Ni. The spins start parallel, so a dilute alloy can keep a moment here and really be no ferromagnet, as Co₄₅Y₅₅ did, with 0.12 T. Moduli for which DFT relaxed the atoms under strain, as here, weren't compared with measurements. In those that were, a learned potential proposed how the atoms shift, which relaxes them less fully, and so gives stiffer values. So this record's method is probably further below measured moduli, on average, than that comparison shows.", "properties": {"density": {"bar": "missed, with an error in a change of 9%, against a bar of 5.5% and 80% for predicting no change", "least_change_taken_as_resolved": "10%"}, "Young's modulus": {"bar": "unchecked", "least_change_taken_as_resolved": "22%"}}}, "density_g_per_cm3": {"mean": 7.736, "standard_error": 0.019, "cells": 6}, "youngs_modulus_gpa": {"mean": 159.68, "standard_error": 4.84, "cells": 3}, "mean_coordination": {"mean": 11.377, "standard_error": 0.069, "cells": 6}, "mean_bond_length_angstrom": {"mean": 2.297, "standard_error": 0.002, "cells": 6}, "formation_energy_ev_per_atom": {"mean": -0.173, "standard_error": 0.005, "cells": 6}, "reuss_lower_bound_on_youngs_modulus_gpa": 145.405, "neighbours": {"B": {"B": {"number": 0.883, "median_distance_angstrom": 1.843}, "Ni": {"number": 7.59, "median_distance_angstrom": 2.086}}, "Ni": {"B": {"number": 4.458, "median_distance_angstrom": 2.086}, "Ni": {"number": 8.624, "median_distance_angstrom": 2.541}}}, "notes_on_the_results": {"remarks": ["Cell 2 gave no elastic constants. An atom moved by over 0.15 Å under a strain of 1%, which doesn't count as elastic.", "Cell 4 gave no elastic constants. An atom moved by over 0.15 Å under a strain of 1%, which doesn't count as elastic.", "Cell 5 gave no elastic constants. An atom moved by over 0.15 Å under a strain of 1%, which doesn't count as elastic."]}, "run_times": ["tight r²SCAN relaxation in our DFT code, 6 runs (98 to 102 atoms): 14 to 35 s each on 16 vCPUs (AMD EPYC, Intel Xeon).", "r²SCAN relaxations in our DFT code at a strain of each sign, 22 runs (98 to 102 atoms): 27 to 55 s each on 16 vCPUs (AMD EPYC, Intel Xeon)."]}